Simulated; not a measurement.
{"formula": "BaBi2Al2O7", "space_group": "R32", "property": "dielectric response", "method": {"name": "r²SCAN perturbation theory, at 0 K", "program": "dft", "known_error": "In our tests of r²SCAN on salts of Pb or Bi, without spin–orbit coupling, the static permittivity was typically 17% from the measured one and up to 68% (12 crystals), and no electronic permittivity under 10 was compared with a measurement."}, "notes": ["The indices and the reflectance, at normal incidence, hold well below the gap and above the vibrations, and the polarisability is by Clausius and Mossotti's relation. A single permittivity is a mean over directions, and the single index and the reflectance follow from the mean electronic permittivity. The principal indices are listed lowest first, and the birefringence is their spread.", "Tensors have x along a and y in the plane of a and b, and a Born tensor is that of the atom at its site's listed position, with a row for each direction of the field. An element's sites are numbered in the structure's order.", "The listed frequencies are harmonic, at Γ and transverse, with each degenerate set given once. Stability away from Γ wasn't calculated.", "The static permittivity is for a cell that keeps its shape, so it leaves out any part from a piezoelectric strain.", "The remaining notes are on the crystal's structure and ground state.", "With spin–orbit coupling a gap in r²SCAN is usually too narrow, so it needn't be nearer the real one than the gap without."], "structure": {"cell": {"a": 5.523, "c": 24.166}, "sites": [["Ba", "3a", 0, 0, 0], ["Bi", "6c", 0, 0, 0.2168], ["Al", "6c", 0, 0, 0.4281], ["O", "3b", 0, 0, 0.5], ["O", "18f", 0.0088, 0.3967, 0.0703]], "relaxed_in": "r²SCAN", "starting_structure": "a calculated one from the Open Quantum Materials Database"}, "values": {"static_permittivity": 11.5, "electronic_permittivity": 3.37, "ionic_permittivity": 8.15, "refractive_index": 1.84, "principal_refractive_indices": [1.755, 1.876, 1.876], "birefringence": 0.121, "reflectance_below_the_gap": 0.087, "electronic_polarisability_Å3_per_formula_unit": 22.4, "static_permittivity_tensor": [[14.1, 0, 0], [0, 14.1, 0], [0, 0, 6.37]], "electronic_permittivity_tensor": [[3.52, 0, 0], [0, 3.52, 0], [0, 0, 3.08]], "born_charges_e": [{"site": "Ba", "mean": 2.82, "tensor": [[2.56, 0, 0], [0, 2.56, 0], [0, 0, 3.33]]}, {"site": "Bi", "mean": 2.75, "tensor": [[3.09, 0.02, 0], [-0.02, 3.09, 0], [0, 0, 2.05]]}, {"site": "Al", "mean": 2.57, "tensor": [[2.88, 0.43, 0], [-0.43, 2.88, 0], [0, 0, 1.95]]}, {"site": "O1", "mean": -1.96, "tensor": [[-1.84, 0, 0], [0, -1.84, 0], [0, 0, -2.19]]}, {"site": "O2", "mean": -1.91, "tensor": [[-2.58, -0.55, 0.66], [-0.35, -1.64, -0.12], [0.41, -0.22, -1.52]]}], "infrared_active_frequencies_cm-1": [34, 61, 96, 117, 170, 200, 235, 240, 343, 377, 512, 520, 528, 715, 716, 726, 939], "permittivity_that_each_adds": [2.9, 0.56, 1.89, 0.71, 0.05, 0.44, 0.0, 0.01, 0.2, 0.19, 0.09, 0.27, 0.29, 0.25, 0.26, 0.0, 0.04], "other_optical_frequencies_cm-1": [94, 213, 416, 639, 741], "highest_polar_longitudinal_frequency_cm-1": 961}, "ground_state": {"method": "r²SCAN", "program": "dft", "energy_above_hull_meV_per_atom": 45, "magnetic_order": "none"}, "notes_on_the_results": {"notes": ["Of the 8.15 that the ions add to the mean permittivity, 2.90 comes from the vibration at 34 cm⁻¹ (kinetic energy 52% Bi and 40% O), 1.89 from that at 96 cm⁻¹ (68% Ba and 20% O) and 0.71 from that at 117 cm⁻¹ (74% Ba and 15% O). The polar vibrations' mean frequency, weighted by what each adds and taken over inverse squares, is 52 cm⁻¹.", "The lowest optical vibration's kinetic energy is 52% Bi and 40% O, and the highest one's 82% O and 18% Al.", "The remaining notes are on the crystal's structure and ground state.", "Without spin–orbit coupling, a wide gap in r²SCAN of an oxide of Bi is typically within about 10% of the measured edge of absorption."]}, "run_times": {"this_property": ["r²SCAN DFPT Γ-point phonons, permittivity and Born charges with their ground state (12 atoms, 49 k-points, further k-points of its own for the field's response): 36 s on 16 vCPUs (Intel Xeon)."]}}